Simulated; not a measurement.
{"formula": "Tl3(SeH)4", "space_group": "P-1", "property": "orbital make-up of the electronic states", "method": {"name": "r²SCAN+rVV10, with Löwdin's projections of the states", "program": "our DFT code", "known_error": "In our tests on 61 crystals, our DFT code and VASP agreed within 0.05 eV on a centre and 1 point on a share nine times in ten, but another choice of orbitals often changes a share by 10 to 60% of itself, and typically moves a centre by 0.1 eV, or by 0.3 for an early metal's d and 0.7 for a metal's p."}, "notes": ["Our DFT code projects the states on free atoms' orbitals, made orthogonal by Löwdin's method, and our own script averages over energy, so counts and shares are approximate.", "A shell's centre is the mean energy of the middle 80% of its filled states, over all its element's atoms, and its marks are the means around their 10% and 90% points. Its count includes its share of the bonds, so a formally empty shell has one too.", "Energies are from the Fermi level, and states are counted down to −12 eV, or −17 for Tl 6s, Tl 6p and Se 4p. A shell may have gaps between its marks, so its centre is a mean and needn't be a level. Weight in a distant band can pull a mark far out, and the centre too.", "Densities of states are of both spins, and are converged to about 5%, except beside narrow peaks and in dips. Those at the Fermi level are averaged over about 0.1 eV, so beside a steep edge they take in its tail.", "The rest of the states lies in shells that aren't named, such as most elements' outer s, or in no orbital, as between the atoms.", "These states are calculated without spin–orbit coupling, which would split Se 4p and Tl 6p."], "structure": {"cell": {"a": 4.235, "b": 4.592, "c": 13.159, "alpha": 90.28, "beta": 81.27, "gamma": 84.69}, "sites": [["Tl", "1a", 0, 0, 0], ["Tl", "2i", 0.3431, 0.4901, 0.3562], ["H", "2i", -0.0016, 0.4158, 0.1789], ["H", "2i", 0.2397, 0.0106, 0.5292], ["Se", "2i", 0.1634, 0.0172, 0.6421], ["Se", "2i", 0.3297, 0.4717, 0.1367]], "relaxed_in": "r²SCAN+rVV10", "starting_structure": "a calculated one from the Alexandria database"}, "values": {"filled_shells": {"Tl 6s": {"electrons_per_atom": 1.8, "centre_eV": -4.88, "lower_mark_eV": -6.4, "upper_mark_eV": -0.9}, "Tl 6p": {"electrons_per_atom": 1.1, "centre_eV": null, "lower_mark_eV": null, "upper_mark_eV": -0.8}, "H 1s": {"electrons_per_atom": 0.6, "centre_eV": -5.2, "lower_mark_eV": -6.3, "upper_mark_eV": -4.0}, "Se 4p": {"electrons_per_atom": 4.4, "centre_eV": -2.83, "lower_mark_eV": -5.9, "upper_mark_eV": -0.8}}, "states_at_the_fermi_level_per_eV_per_atom": 0.15, "mean_states_per_eV_per_atom_in_ranges_from_the_fermi_level": {"−1.5 to 0 eV": 0.42, "−0.3 to 0 eV": 0.16, "0 to 0.3 eV": 0.17, "0 to 1.5 eV": 0.061}, "shares_at_the_fermi_level_percent": {"Se 4p": 56, "Tl 6s": 28, "Tl 6p": 13, "the rest": 3}, "states_at_the_fermi_level_per_eV_per_atom_of_its_element": {"Tl 6s": 0.15, "Tl 6p": 0.07, "H 1s": 0.001, "Se 4p": 0.23}}, "ground_state": {"method": "r²SCAN+rVV10", "program": "our DFT code", "energy_above_hull_meV_per_atom": 71, "magnetic_order": "none"}, "notes_on_the_results": {"notes": ["Part of Tl 6p lies far down, among the s bands, which pull its lower mark down to −13.5 eV, and can pull its centre too, which comes out at −3.85 eV, so neither is given as a value.", "Within 1.5 eV of the Fermi level the density of states, per eV and atom and averaged over about 0.1 eV, is highest (0.63) at −1.30 eV. It stays above half of that from −2.58 to −0.38 eV, which reaches beyond those 1.5 eV. Within 1.5 eV of the Fermi level it is lowest (0.000) at +1.30 eV."]}, "run_times": {"this_property": ["Our DFT code, r²SCAN+rVV10 single point with density of states (11 atoms, 216 k-points, 1,200-point k-mesh for the density of states): 1.8 min on 16 vCPUs (Intel Xeon)."]}}